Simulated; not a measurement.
{"formula": "NaIn5S8", "space_group": "F-43m", "property": "band gap", "method": {"name": "HSE06, without phonons or spin–orbit coupling, but for the values that name the coupling", "program": "dft", "known_error": "In our tests on 150 semiconductors to which it gave 1 to 4 eV, HSE06 missed the measured gap by 0.3 eV on average, and was up to about 1 eV too narrow in ionic ones."}, "notes": ["HSE06's band edges were sought on its k-mesh, at points where the ground state's bands lie at or near their edges, and where its own levels pointed to a narrower gap. So a place that symmetry doesn't fix is usually taken from those bands, and is only rough.", "Coordinates of k are in the reciprocal axes of the conventional cell."], "caution": "The crystal's structure or ground state is in some doubt; see the notes after the results.", "values": {"band_gap_eV": 1.36, "gap_type": "indirect", "valence_top_at": "near k = (0.62, 0.62, 0.05)", "conduction_bottom_at": "Γ", "least_direct_gap_eV": 1.4, "least_direct_gap_at": "Γ", "band_gap_with_spin_orbit_eV": 1.36}, "measured": ["Measured on NaIn5S8 (alloy, Fd-3m): band gap 2.4 eV (optical gap)."], "structure": {"cell": {"a": 10.965}, "sites": [["Na", "4a", 0, 0, 0], ["In", "4c", 0.25, 0.25, 0.25], ["In", "16e", 0.6314, 0.6314, 0.6314], ["S", "16e", 0.384, 0.384, 0.384], ["S", "16e", 0.8652, 0.8652, 0.8652]], "relaxed_in": "r²SCAN", "starting_structure": "a calculated one from the Alexandria database"}, "ground_state": {"method": "r²SCAN", "program": "dft", "energy_above_hull_meV_per_atom": 21, "band_gap_eV": 0.92, "magnetic_order": "none"}, "notes_on_the_results": {"notes": ["Spin–orbit coupling doesn't change the gap in r²SCAN on this structure, and so is taken not to change HSE06's.", "The remaining notes are on the crystal's structure and ground state.", "Learned potentials relaxed some other structures of this formula and put them higher, and DFT didn't calculate them, so one may still be lower."]}, "run_times": {"this_property": ["HSE06 single point with band energies (14 atoms, 4×4×4 k-mesh, bands at 1 k-point): 26 s on 16 vCPUs (AMD EPYC).", "r²SCAN+SOC single point with band energies (14 atoms, 4×4×4 k-mesh, with a search for the band edges over many further k-points): 27 s on 16 vCPUs (AMD EPYC).", "Together these used 14 vCPU-minutes.", "Of these, the runs added for a study of the band edges with spin–orbit coupling (methods run: r²SCAN+SOC) used 7.2 vCPU-minutes.", "A calculation may also rest on runs that weren't added for it."]}}